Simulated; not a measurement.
{"formula": "C8H2Cu2O6", "space_group": "R-3", "property": "orbital make-up of the electronic states", "method": {"name": "r²SCAN+rVV10, with Löwdin's projections of the states", "program": "our DFT code", "known_error": "In our tests on 61 crystals, our DFT code and VASP agreed within 0.05 eV on a centre and 1 point on a share nine times in ten, but another choice of orbitals often changes a share by 10 to 60% of itself, and typically moves a centre by 0.1 eV, or by 0.3 for an early metal's d and 0.7 for a metal's p."}, "notes": ["Our DFT code projects the states on free atoms' orbitals, made orthogonal by Löwdin's method, and our own script averages over energy, so counts and shares are approximate.", "A shell's centre is the mean energy of the middle 80% of its filled states, over all its element's atoms, and its marks are the means around their 10% and 90% points. Its count includes its share of the bonds, so a formally empty shell has one too.", "Energies are from the valence-band top, and states are counted down to −12 eV. A shell may have gaps between its marks, so its centre is a mean and needn't be a level. Weight in a distant band can pull a mark far out, and the centre too.", "The shares of the highest filled and the lowest empty state are means over any states that are degenerate with them. Those within 0.3 eV can differ, since a flatter band nearby can outweigh that state.", "The rest of the states lies in shells that aren't named, such as most elements' outer s, or in no orbital, as between the atoms. Most metals' empty p shells aren't projected on, so their neighbours' counts and shares take in part of that weight.", "The remaining notes are on the crystal's structure and ground state.", "r²SCAN binds monovalent Cu in oxides too weakly against divalent Cu and the metal, by about 0.1 eV for each Cu atom in our test against measurement. So it makes Cu₂O unstable against CuO and Cu, though the real one is stable.", "Without a U, the gap in r²SCAN+rVV10 of a compound with moments on an open d shell can be several times too narrow.", "r²SCAN+rVV10 can choose the wrong magnetic order, or give one to a crystal that really has none."], "caution": "Some of these results are doubtful; see the notes after them.", "structure": {"cell": {"a": 25.828, "c": 6.216}, "sites": [["Cu", "18f", 0.0155, 0.2952, 0.1542], ["H", "18f", 0.0374, 0.5308, 0.1309], ["C", "18f", 0.0058, 0.4602, 0.3621], ["C", "18f", 0.0088, 0.4192, 0.2029], ["C", "18f", 0.0151, 0.5577, 0.4249], ["C", "18f", 0.0212, 0.5174, 0.2932], ["O", "18f", 0.0226, 0.6372, 0.7735], ["O", "18f", 0.0269, 0.6102, 0.3403], ["O", "18f", 0.0406, 0.4414, 0.0371]], "relaxed_in": "r²SCAN+rVV10", "starting_structure": "a measured one from the Crystallography Open Database"}, "values": {"filled_shells": {"Cu 3d": {"electrons_per_atom": 9.3, "centre_eV": -2.45, "lower_mark_eV": -4.9, "upper_mark_eV": -1.3}, "H 1s": {"electrons_per_atom": 0.7, "centre_eV": -6.32, "lower_mark_eV": -10.5, "upper_mark_eV": -4.1}, "C 2p": {"electrons_per_atom": 2.3, "centre_eV": -5.67, "lower_mark_eV": -9.5, "upper_mark_eV": -1.5}, "O 2p": {"electrons_per_atom": 4.7, "centre_eV": -4.83, "lower_mark_eV": -8.8, "upper_mark_eV": -1.5}}, "shares_within_0.3_eV_of_the_valence_band_top_percent": {"C 2p": 42, "O 2p": 36, "Cu 3d": 19, "the rest": 4}, "shares_within_0.3_eV_of_the_conduction_band_bottom_percent": {"Cu 3d": 57, "O 2p": 29, "C 2p": 9, "the rest": 4}, "shares_of_the_highest_filled_state_percent": {"C 2p": 46, "O 2p": 37, "Cu 3d": 14, "the rest": 3}, "shares_of_the_lowest_empty_state_percent": {"Cu 3d": 63, "O 2p": 25, "C 2p": 7, "the rest": 5}}, "ground_state": {"method": "r²SCAN+rVV10", "program": "our DFT code", "energy_above_hull_meV_per_atom": 236, "magnetic_order": "antiferromagnetic"}, "notes_on_the_results": {"notes": ["What a shell has below the lowest energy that is counted, as in the 2s bands of N, O and F, is left out, so its count can be short. That limit may run through a band here, so the marks and centres of H 1s may depend on it."]}, "run_times": {"this_property": ["Our DFT code, r²SCAN+rVV10 single point with density of states (108 atoms, 3×3×3 k-mesh, 5×5×5 k-mesh for the density of states, spin-polarised): 12 min on 16 vCPUs (AMD EPYC)."]}}